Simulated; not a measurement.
{"formula": "Zr4FeIr", "space_group": "I422", "property": "magnetic moments under pressure", "method": {"name": "r²SCAN, from cells of slightly less and more volume with the shape and atoms relaxed, at 0 K", "program": "dft", "known_error": "In our tests of r²SCAN on three strongly magnetic metals, the net moment's fall with pressure was within 12% of the measured one in two of them, but three times too small in YFe₂, and in 29 crystals whose d ln m/d ln V was 1 or more, another meta-GGA found no magnetic order in half, and typically differed by a factor of two in the rest."}, "notes": ["The values leave out spin–orbit coupling.", "The remaining notes are on the crystal's structure and ground state.", "r²SCAN puts the magnetic metals Cr, Fe and Co too low in energy beside many of their compounds, so one that has been made can seem unstable, most of all where that element is among its competing phases.", "r²SCAN can give a metal moments that are too large, or that the real one lacks, and can choose the wrong order."], "values": {"log_moment_slope_with_log_volume": 3.1, "hydrostatic_bulk_modulus_GPa": 126}, "structure": {"cell": {"a": 6.419, "c": 5.771}, "sites": [["Zr", "8j", 0.1772, 0.6772, 0.25], ["Fe", "2a", 0, 0, 0], ["Ir", "2b", 0, 0, 0.5]], "relaxed_in": "r²SCAN", "starting_structure": "a calculated one, made by putting other elements into a structure from the Materials Project or the Crystallography Open Database and relaxing it with the learned potential PET-OMat"}, "ground_state": {"method": "r²SCAN", "program": "dft", "energy_above_hull_meV_per_atom": 75, "magnetic_order": "antiferromagnetic"}, "notes_on_the_results": {"notes": ["With 2% less and more volume (steps of 0.02 in ln V), and the shape and atoms relaxed, in the same magnetic order, the pressure changes by +2.61 and −2.43 GPa, which is a bulk modulus of 126 GPa. Each 1% of volume changes a by 0.32% and c by 0.37%.", "The integral of the spin density's size, which is 0.45 μB per atom, changes by −6.30% when squeezed and by +6.10% when stretched, so d ln m/d ln V is 3.10."]}, "run_times": {"this_property": ["r²SCAN relaxation in a fixed cell, 7 runs (12 atoms, 360 k-points, spin-polarised): from 38 s (2 steps) to 58 s (3 steps) on 16 vCPUs (AMD EPYC), summing to 5.7 min."]}}